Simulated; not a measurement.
{"formula": "CaPd5In2", "space_group": "I4/mmm", "property": "Bader charges", "method": {"name": "r²SCAN, with Bader's analysis of the density", "program": "our DFT code", "known_error": "In our tests on over 100 crystals, our DFT code's and VASP's mean charges of an element differed by 0.01 e in the median, and by about 0.3 e at most, in perchlorates, where our DFT code's match a calculation with all the electrons."}, "notes": ["Sites are numbered by element in the order of the structure's list, and are given only where an element's atoms differ by 0.05 e or more.", "A Bader charge is not an oxidation state: in a salt it's usually smaller, and in an alloy it also counts how the atoms share the space.", "Our own script averages the atoms' charges, and gives any maximum of the density on a bond between two like atoms of a non-metal or metalloid to those atoms.", "Electrons between the atoms, as in an electride, count as an atom's unless the density has a maximum there."], "values": {"mean_charges_e": {"Ca": 1.36, "Pd": -0.54, "In": 0.67}, "charges_of_unlike_sites_e": {"Pd1": -0.47, "Pd2": -0.56}, "mean_basin_volumes_Å3": {"Ca": 12.0, "Pd": 19.4, "In": 15.3}}, "structure": {"cell": {"a": 4.37, "c": 14.613}, "sites": [["Ca", "2a", 0, 0, 0], ["Pd", "2b", 0, 0, 0.5], ["Pd", "8g", 0, 0.5, 0.1342], ["In", "4e", 0, 0, 0.2535]], "relaxed_in": "r²SCAN", "starting_structure": "a calculated one from the Alexandria database"}, "ground_state": {"method": "r²SCAN", "program": "our DFT code", "energy_above_hull_meV_per_atom": 62, "magnetic_order": "none"}, "run_times": {"this_property": ["Our DFT code, r²SCAN single point with Bader charges (8 atoms, 800 k-points): 29 s on 4 vCPUs (Intel Xeon)."]}}